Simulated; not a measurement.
{"formula": "GeP2", "space_group": "Pbam", "property": "point defect", "of": {"defect": "O on P's site", "site": ["P", "4h", 0.0542, 0.8959, 0.5]}, "method": {"name": "DD-RSH-CAM supercell at one k-point, with the atoms held where r²SCAN+rVV10 left them after a search in PBEsol, and corrected for its size", "program": "VASP 6.6.1, with our DFT code for the band gap and the permittivities, and pydefect 0.10.1 for the correction", "known_error": "Seventeen donors' levels were 0.19 eV from measured ones on average, but the six deeper than 0.1 eV were 0.4 off and the worst 1.7."}, "notes": ["Only the nearest neighbours are listed, so longer bonds may be left out.", "The remaining notes are on the crystal's structure and ground state.", "The gap in r²SCAN+rVV10 is typically 20 to 30% too narrow, by our tests."], "caution": "Some of these results are doubtful; see the notes after them.", "values": {"host_band_gap_eV": 1.65, "stable_charges": [1, -1], "further_charges_may_be_stable": true, "transition_levels": [{"charges": "+1/-1", "above_valence_band_eV": 0.97, "below_conduction_band_eV": 0.67}]}, "structure": {"cell": {"a": 10.056, "b": 14.477, "c": 3.504}, "sites": [["Ge", "4g", 0.0849, 0.1429, 0], ["Ge", "4h", 0.1978, 0.7686, 0.5], ["P", "4g", 0.1561, 0.2957, 0], ["P", "4g", 0.2242, 0.5486, 0], ["P", "4h", 0.0542, 0.8959, 0.5], ["P", "4h", 0.1123, 0.6121, 0.5]], "relaxed_in": "r²SCAN+rVV10", "starting_structure": "a guess, made by putting other elements into another crystal's structure, and relaxing or resizing it with learned potentials"}, "ground_state": {"method": "r²SCAN+rVV10", "program": "our DFT code", "energy_above_hull_meV_per_atom": 3, "magnetic_order": "none"}, "notes_on_the_results": {"notes": ["Charges from +1 to −1 were calculated, in a supercell of 72 atoms whose images lie 10.1 Å apart. There, at one mean-value k-point, away from Γ, VASP relaxed eleven defect structures with PBEsol, and then, with r²SCAN+rVV10, the best at each charge that the defect held. A relaxation stops, often at its first step in the second functional, once it is predicted to gain under 4 meV more in the first or 8 meV in the second, and that gain is counted. One that runs out of steps may have up to 50 meV left. The size correction (after Kumagai and Oba) uses a static permittivity of 9.5 to 12.1 by axis. Of three sites it is on the one that is lowest at a charge of +1, by 0.03 and 0.25 eV in PBEsol. Its other charges were started only there, and on another site its levels may differ. Of the four sites that P has, only three were calculated.", "VASP then ran DD-RSH-CAM on three of the defect's structures and on the perfect cell, with the atoms held. Those are the states that were stable in r²SCAN or might become so, and the hybrid hasn't tested any other charge. The valence-band top is the perfect cell's highest level, moved by r²SCAN's step from its k-point to the true top, and the gap of 1.6 eV is DD-RSH-CAM's by our DFT code. DD-RSH-CAM's share of exact exchange falls from 100% at short range to 10% at long range, which is the inverse of the crystal's electronic permittivity, and is half way between at 0.4 Å.", "As the Fermi level rises through the gap, the defect's charge goes from +1 to −1. (+1/−1) lies 0.97 eV above the valence-band top and 0.67 eV below the conduction-band bottom. It takes more than one electron at once, but there the charge 0 lies 0.07 eV higher, so near that a negative U isn't shown.", "Counting from the valence-band top, the study from r²SCAN+rVV10's energies, in HSE06's gap of 1.6 eV, has (+1/−1) at 0.89 eV. That puts (+1/−1) 0.75 eV below HSE06's conduction-band bottom.", "At a charge of +1, it has 3 Ge at 1.96 to 2.00 Å, where P had 3 Ge at 2.31 to 2.34 Å, and lies 0.8 Å off the site. At a charge of −1, it has 2 Ge at 1.82 Å, where P had 3 Ge at 2.31 to 2.34 Å (of which 1 Ge is now 2.83 Å away), and lies 0.9 Å off the site.", "At a charge of 0, DD-RSH-CAM leaves a force of 0.9 eV/Å, net of any in the perfect cell, on an atom of a localised state that misses being stable by 0.07 eV, so that state might gain up to some tenths of an eV by relaxing.", "The remaining notes are on the crystal's structure and ground state.", "Learned potentials relaxed some other structures of this formula and put them higher, and DFT didn't calculate them, so one may still be lower."]}, "run_times": {"this_property": ["Our DFT code, r²SCAN DFPT permittivity and Born charges with their ground state (24 atoms, 60 k-points, further k-points of its own for the field's response): 90 s on 16 vCPUs (AMD EPYC).", "Our DFT code, RPA@r²SCAN dielectric matrix at one q-point with its ground state (24 atoms, 3 k-points, 2,128 empty bands, 100 eV screening cutoff): 2.5 min on 16 vCPUs (Intel Xeon).", "Our DFT code, DD-RSH-CAM single point (24 atoms, 32 k-points): 3.1 min on 32 vCPUs (Intel Xeon).", "Our DFT code, DD-RSH-CAM's screened stand-in single point with band energies (24 atoms, 32 k-points, bands at 3 k-points): 3.4 min on 32 vCPUs (Intel Xeon).", "Our DFT code, r²SCAN single point (24 atoms, 20 k-points): 12 s on 4 vCPUs (AMD EPYC).", "Our DFT code, r²SCAN single point (24 atoms, 84 k-points): 12 s on 16 vCPUs (AMD EPYC).", "Our DFT code, r²SCAN single point with band energies, 2 runs (24 atoms, 20 k-points): 8 s (bands at 14 k-points) and 15 s (bands at 43 k-points) on 16 vCPUs (AMD EPYC).", "Our DFT code, r²SCAN single point with band energies, 2 runs (24 atoms, 20 k-points): 14 s (bands at 7 k-points) and 17 s (bands at 12 k-points) on 4 vCPUs (AMD EPYC).", "Our DFT code, HSE06 single point with band energies (24 atoms, 32 k-points, bands at 3 k-points): 3.4 min on 32 vCPUs (Intel Xeon).", "Our DFT code, r²SCAN single point with band energies (24 atoms, 32 k-points, bands at 4 k-points): 28 s on 4 vCPUs (Intel Xeon).", "Our DFT code, r²SCAN DFPT Γ-point phonons, permittivity and Born charges with their ground state (24 atoms, 60 k-points, further k-points of its own for the field's response): 7.1 min on 16 vCPUs (Intel Xeon).", "pydefect, finite-size charge corrections, 12 runs: 2 to 3 s each on 4 vCPUs (AMD EPYC), summing to 30 s.", "Its runs, timed or not, include those on the perfect crystal, and the semilocal search for the defect's structures."]}}